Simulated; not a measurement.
{"formula": "LiScPdIn", "space_group": "F-43m", "property": "orbital make-up of the electronic states", "method": {"name": "r²SCAN, with Löwdin's projections of the states", "program": "our DFT code", "known_error": "In our tests on 61 crystals, our DFT code and VASP agreed within 0.05 eV on a centre and 1 point on a share nine times in ten, but another choice of orbitals often changes a share by 10 to 60% of itself, and typically moves a centre by 0.1 eV, or by 0.3 for an early metal's d and 0.7 for a metal's p."}, "notes": ["Our DFT code projects the states on free atoms' orbitals, made orthogonal by Löwdin's method, and our own script averages over energy, so counts and shares are approximate.", "A shell's centre is the mean energy of the middle 80% of its filled states, over all its element's atoms, and its marks are the means around their 10% and 90% points. Its count includes its share of the bonds, so a formally empty shell has one too.", "Energies are from the Fermi level, and states are counted down to −12 eV, or −17 for Sc 3d, In 5s and In 5p. A shell may have gaps between its marks, so its centre is a mean and needn't be a level. Weight in a distant band can pull a mark far out, and the centre too.", "Densities of states are of both spins, and are converged to about 5%, except beside narrow peaks and in dips. Those at the Fermi level are averaged over about 0.1 eV, so beside a steep edge they take in its tail.", "The rest of the states lies in shells that aren't named, such as most elements' outer s, or in no orbital, as between the atoms. Most metals' empty p shells aren't projected on, so their neighbours' counts and shares take in part of that weight.", "The d shell of Sc is wide enough to take in part of the neighbours' states, so its weight in the filled states and at the Fermi level can be too high.", "These states are calculated without spin–orbit coupling, which would split In 5p."], "structure": {"cell": {"a": 6.535}, "sites": [["Li", "4a", 0, 0, 0], ["Sc", "4c", 0.25, 0.25, 0.25], ["Pd", "4b", 0.5, 0.5, 0.5], ["In", "4d", 0.75, 0.75, 0.75]], "relaxed_in": "r²SCAN", "starting_structure": "a calculated one from the Open Quantum Materials Database"}, "values": {"filled_shells": {"Sc 3d": {"electrons_per_atom": 1.7, "centre_eV": -1.64, "lower_mark_eV": -4.6, "upper_mark_eV": -0.1}, "Pd 4d": {"electrons_per_atom": 9.3, "centre_eV": -3.24, "lower_mark_eV": -3.9, "upper_mark_eV": -2.4}, "In 5s": {"electrons_per_atom": 1.2, "centre_eV": -5.81, "lower_mark_eV": -7.1, "upper_mark_eV": -2.0}, "In 5p": {"electrons_per_atom": 2.9, "centre_eV": -1.97, "lower_mark_eV": -4.1, "upper_mark_eV": -0.3}}, "states_at_the_fermi_level_per_eV_per_atom": 0.71, "mean_states_per_eV_per_atom_in_ranges_from_the_fermi_level": {"−1.5 to 0 eV": 0.54, "−0.3 to 0 eV": 0.73, "0 to 0.3 eV": 0.55, "0 to 1.5 eV": 0.26}, "shares_at_the_fermi_level_percent": {"Sc 3d": 51, "In 5p": 32, "Pd 4d": 9, "In 5s": 1, "the rest": 7}, "states_at_the_fermi_level_per_eV_per_atom_of_its_element": {"Sc 3d": 1.43, "Pd 4d": 0.26, "In 5s": 0.018, "In 5p": 0.9}}, "ground_state": {"method": "r²SCAN", "program": "our DFT code", "energy_above_hull_meV_per_atom": 0, "magnetic_order": "none"}, "notes_on_the_results": {"notes": ["Within 1.5 eV of the Fermi level the density of states, per eV and atom and averaged over about 0.1 eV, is highest (0.76) at −0.45 eV. It stays above half of that from −0.93 to +0.28 eV. Unaveraged, it is under 0.002, as in a gap or a very light band, from about +0.63 to +0.98 eV."]}, "run_times": {"this_property": ["Our DFT code, r²SCAN single point with density of states (4 atoms, 10×10×10 k-mesh, 17×17×17 k-mesh for the density of states): 22 s on 4 vCPUs (Intel Xeon)."]}}